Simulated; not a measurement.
{"formula": "K2NaCaI5", "space_group": "Cmc2_1", "property": "orbital make-up of the electronic states", "method": {"name": "r²SCAN+rVV10, with Löwdin's projections of the states", "program": "our DFT code", "known_error": "In our tests on 61 crystals, our DFT code and VASP agreed within 0.05 eV on a centre and 1 point on a share nine times in ten, but another choice of orbitals often changes a share by 10 to 60% of itself, and typically moves a centre by 0.1 eV, or by 0.3 for an early metal's d and 0.7 for a metal's p."}, "notes": ["Our DFT code projects the states on free atoms' orbitals, made orthogonal by Löwdin's method, and our own script averages over energy, so counts and shares are approximate.", "A shell's centre is the mean energy of the middle 80% of its filled states, over all its element's atoms, and its marks are the means around their 10% and 90% points. Its count includes its share of the bonds, so a formally empty shell has one too.", "Energies are from the valence-band top, and states are counted down to −17 eV. A shell may have gaps between its marks, so its centre is a mean and needn't be a level. Weight in a distant band can pull a mark far out, and the centre too.", "The shares of the highest filled and the lowest empty state are means over any states that are degenerate with them. Those within 0.3 eV can differ, since a flatter band nearby can outweigh that state.", "The rest of the states lies in shells that aren't named, such as most elements' outer s, or in no orbital, as between the atoms. Most metals' empty p shells aren't projected on, so their neighbours' counts and shares take in part of that weight.", "The empty d shell of Ca is projected on for the shares, and not for the counts.", "The d shell of Ca is wide enough to take in part of the neighbours' states, so its weight in the filled states can be too high.", "These states are calculated without spin–orbit coupling, which would split I 5p.", "The remaining notes are on the crystal's structure and ground state.", "The gap of a halide in r²SCAN+rVV10 is typically 25 to 35% too narrow, by our tests.", "With spin–orbit coupling a gap in r²SCAN+rVV10 is usually too narrow, so it needn't be nearer the real one than the gap without."], "values": {"filled_shells": {"K 3p": {"electrons_per_atom": 6.0, "centre_eV": -12.65, "lower_mark_eV": -12.7, "upper_mark_eV": -12.6}, "I 5p": {"electrons_per_atom": 5.7, "centre_eV": -1.02, "lower_mark_eV": -2.0, "upper_mark_eV": -0.3}}, "shares_within_0.3_eV_of_the_valence_band_top_percent": {"I 5p": 98, "Ca 3d": 1, "the rest": 2}, "shares_within_0.3_eV_of_the_conduction_band_bottom_percent": {"Ca 3d": 70, "I 5p": 2, "the rest": 28}, "shares_of_the_highest_filled_state_percent": {"I 5p": 99, "the rest": 1}, "shares_of_the_lowest_empty_state_percent": {"Ca 3d": 72, "I 5p": 1, "the rest": 26}}, "structure": {"cell": {"a": 4.652, "b": 19.924, "c": 15.623}, "sites": [["K", "4a", 0, 0.0906, 0], ["K", "4a", 0, 0.1319, 0.3603], ["Na", "4a", 0, 0.4576, 0.2114], ["Ca", "4a", 0, 0.2225, 0.635], ["I", "4a", 0, 0.0708, 0.5958], ["I", "4a", 0, 0.2656, 0.9949], ["I", "4a", 0, 0.2984, 0.269], ["I", "4a", 0, 0.3761, 0.668], ["I", "4a", 0, 0.4976, 0.8911]], "relaxed_in": "r²SCAN+rVV10", "starting_structure": "a calculated one from the Alexandria database"}, "ground_state": {"method": "r²SCAN+rVV10", "program": "our DFT code", "energy_above_hull_meV_per_atom": 31, "magnetic_order": "none"}, "notes_on_the_results": {"notes": ["The highest energy at which K 3p holds most of the states is −12.52 eV, and the next band begins 0.95 eV above that."]}, "run_times": {"this_property": ["Our DFT code, r²SCAN+rVV10 single point with density of states, 2 runs (18 atoms, 108 k-points, 576-point k-mesh for the density of states): 3.6 to 3.7 min each on 16 vCPUs (Intel Xeon).", "Of these, the runs added for the analysis of the shells (methods run: r²SCAN+rVV10) used 58 vCPU-minutes.", "Of these, the runs added for the analysis of the band edges (methods run: r²SCAN+rVV10) used 59 vCPU-minutes.", "A calculation may also rest on runs that weren't added for it."]}}